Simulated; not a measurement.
{"defect": "a vacancy of O", "passivant": "N", "place": "1.0 Å into the amorphous HfO₂ from interface 1, amorphous HfO₂ under amorphous SiO₂", "stack": "amorphous HfO₂ on amorphous SiO₂ (model 2)", "series": ["the passivants of one O vacancy (at O164, a vacancy of O) in a stack of amorphous HfO₂ on amorphous SiO₂ (model 2), by the passivant"], "model": "The clean cell has 225 atoms and is 11.0 × 11.0 Å in the plane. It repeats 12 Å of amorphous HfO₂ and 13 Å of amorphous SiO₂, with no vacuum. The periodic stack has 12 Å of amorphous HfO₂ and 13 Å of amorphous SiO₂, with two abrupt interfaces and no hydrogen. Both glasses were melted and quenched together, with walls to keep their cations from mixing, on the learned potential NEP89, and then annealed on the learned potential PET-MAD, while a restraint kept the layers from polarising along the normal. This one was chosen from 12 that r²SCAN relaxed, by their energies, gaps, built-in fields and odd coordinations. r²SCAN aged it by keeping whichever of 630 local disturbances lowered it, and relaxed its atoms and its period at a fixed area. It is one model of many possible local structures.", "method": "Plane-wave PAW DFT in our DFT code, with waves that fade out about a cutoff of 510 eV and end at 561, the one k-point (¼, ¼, ¼) and 0.01 eV of Gaussian smearing. The meta-GGA r²SCAN and the screened hybrid HSE06 each relaxed all the atoms, at a fixed lattice. The learned potential PET-MAD, which knows no charge, relaxed 36 starts of the bare defect and 44 with the passivant, and proposed their forms. Rough neutral single points, and then the relaxed states' orbitals, suggested which charges could be stable with the Fermi level between about -0.9 and 6.6 eV on HSE06's scale below. No charge past ±4 was tried, nor past ±2 in a cell that differs from the clean one only by an O atom or an added H. This case is an exception, as its search went on to +5. r²SCAN relaxed the likeliest forms, and any that were built by rule, with the charge +2, +1, 0 or −1 when bare and +5, +4, +3, +2, +1, 0, −1, −2 or −3 with the passivant. In each charge that the bare defect or the passivated one held, it also relaxed any new form among the lowest two that another learned potential found from those forms and 32 or more distortions. For the bare and the passivated defect that search had two rounds, whose starts and forms are counted together, repeats included. The second had more and other distortions, and handed up to twice as many forms to r²SCAN. HSE06 relaxed the lowest of them, and further starts. Each charge's lowest state was then solved again with a free spin and a search for lower electronic states. A charge counts only if it stays at the defect, and its periodic images are removed by this study's own solution of Komsa and Pasquarello's model for layered dielectrics. The single points are only of the charges that HSE06 holds. So small a cell can't show a shallow level. A layer's band edges are calculated apart, in the same functional on a k-mesh, and lined up by the potential at its inner atoms. They are the bulk material's, and lack a thin layer's confinement, though a monolayer's are those of the lone sheet. A crystal's have r²SCAN's shift from spin–orbit coupling, which nothing else has, and a glass's lie in the tails of its bands. No energy has vibrations or temperature.", "known_errors": "Against 10 measured activation energies of H₂'s reaction with dangling bonds and of the H's loss, with zero-point terms, HSE06 was 0.35 eV off on average (16% of their size). That missed our marks, but beat predicting no change between like cases. The others' mean misses were: HISS 0.36 eV (17%), r²SCAN 0.39 eV (18%). At the Si and Ge of a channel, its barriers counted from H₂ in the gas were on average 0.33 eV too low (21%), and its energies to free an H atom 0.48 eV too high (18%). Some of the measured barriers count from H₂ dissolved in the oxide, which could move that first error by 0.1 eV (6%) either way. Those are all in Si, SiGe, SiC or SiO₂, and no other material's, passivant's or step's energy was checked. r²SCAN's anharmonic X–H stretches were on average 2.6% from 12 measured ones, some of them on free surfaces. That failed our check, as it did no better between like cases than predicting no change. Against 10 measured levels of dangling bonds at Si and SiC under SiO₂, HSE06 was 0.58 eV off on average (28% of the gap). That failed our check, as it did no better between like cases than predicting no change. On Si its +1/0 levels were on average 0.31 eV too low (28%), and its 0/−1 levels 0.13 eV too high (12%). On SiC those of a C adatom over a second-layer C, which may not be the measured centre, were 2.01 eV too high (62%). Against 46 measured levels of main-group defects in bulk crystals, placed in the middle of such stacks' channels, HSE06 gave a value for 43, and was 0.13 eV off on average (7% of the gap). That missed our marks, but beat predicting no change between like cases. Against 24 measured levels of transition metals placed likewise, HSE06 was 0.18 eV off on average (13% of the gap). That passed our check. Against 9 measured levels in insulators, which are less surely assigned, HSE06 gave a value for 7, and was 0.54 eV off on average (8% of the insulator's calculated gap), mostly too low. That missed our marks, but beat predicting no change between like cases. Against 36 measured valence offsets at insulators, HSE06 was 0.73 eV off on average (36% of their size), mostly too low. That missed our marks, but beat predicting no change between like cases. HSE06's isotropic hyperfine couplings were a median of 22% from 9 measured ones. That missed our marks, but beat predicting no change between like cases. This stack's HSE06 barrier for holes from amorphous HfO₂ into amorphous SiO₂, as a mean over its interfaces, is 0.30 eV (30%) under the median of 2 laboratories' measurements. A 4×4 k-mesh moved r²SCAN's formation energies of seven defects by up to 0.03 eV (about 1%) in a stack on Si that is 12 Å wide, and a Si vacancy's by 0.18 eV (about 5%) in one of 11 Å. The search for forms had one round unless the method says two, and it can miss a lower one, above all in a glass. After one round, a harder search put some charge over 0.1 eV lower in r²SCAN in 18 of 70 random defects, by 0.55 eV on average (19% of those formation energies) and up to 1.3. After two, a third round did so in 8 of 50 others, by 0.47 eV on average (23% of those formation energies) and up to 1.0. A state with fewer than two unpaired electrons had our DFT code's light search for lower electronic states, and its standard one lowered none of 180 such states. In 139 defects, VASP's r²SCAN levels on the same structures differed by 0.02 eV on average (0.8% of the first layer's HSE06 gap). In 73 cases drawn at random, a wider search from another seed found a passivated form over 0.1 eV lower in r²SCAN for 21, by up to 3.44 eV (74% of its binding energy). In 69 cases, VASP's r²SCAN binding energy on the same structures differed by 0.03 eV on average (0.5%).", "notes": ["Bare: No vacancy was annealed. An ionic glass can close up around an ionised one, so charge +2 may reach lower forms, which would raise its levels. In two bulk cells of amorphous IGZO, anneals gained 0.5 to 0.9 eV, though much of that may have been the glass's own ageing.", "With the passivant: In HSE06 these atoms have left their sites in the clean stack, by up to 1.6 Å: in charge +5, +4 and +3, O176. The energies and levels of such a charge include that rearrangement.", "With the passivant: In charge +1 the atoms ended in different forms in HSE06 and r²SCAN, so part of their difference is one of structure.", "With the passivant: In HSE06 the far atoms' potential fits the model of charge +5 and +4 poorly, so its correction is less sure."], "conventions": "Edges, levels and orbitals count from each functional's own valence edge of amorphous HfO₂, where that layer comes nearest to the bare defect. A built-in field makes that edge vary with depth, which moves any energy that changes the charge. A binding energy is what it takes to remove the passivant, and a reaction energy is negative where passivation gives energy off. An energy at an edge or at mid-gap has the Fermi level there in amorphous HfO₂, and each defect in its lowest held charge. Atoms keep their numbers in the clean stack, added ones follow those, and z runs across the layers. Each near atom is at its periodic image nearest the defect, so a bond may cross the cell's edge. An IAO charge is an atom's charge in our DFT code's intrinsic atomic orbitals.", "band_edges_eV": {"HSE06": {"amorphous HfO₂": {"valence": 0.0, "conduction": 5.55}, "amorphous SiO₂": {"valence": -0.91, "conduction": 6.56}}, "HISS": {"amorphous HfO₂": {"valence": 0.0, "conduction": 6.36}, "amorphous SiO₂": {"valence": -1.03, "conduction": 7.51}}, "TASK": {"amorphous HfO₂": {"valence": 0.0, "conduction": 5.32}, "amorphous SiO₂": {"valence": -0.97, "conduction": 7.53}}, "r²SCAN": {"amorphous HfO₂": {"valence": 0.0, "conduction": 4.44}, "amorphous SiO₂": {"valence": -0.83, "conduction": 5.53}}}, "binding_energy_eV": {"against a free N atom": {"with both in charge +2": {"HSE06": 2.16, "HISS": 1.99, "r²SCAN": 2.22}, "with both in charge +1": {"HSE06": 3.48, "HISS": 3.33, "r²SCAN": 3.49}, "with both in charge 0": {"HSE06": 5.88, "HISS": 5.96, "r²SCAN": 6.07}, "at the valence edge": {"HSE06": 7.46, "HISS": 8.55, "r²SCAN": 4.83}, "at mid-gap": {"HSE06": 4.54, "HISS": 3.95, "r²SCAN": 5.45}, "at the conduction edge": {"HSE06": 9.42, "HISS": 9.61, "r²SCAN": 9.26}}}, "reaction_energy_at_mid-gap_eV": {"exchanging atoms with N₂ molecules": {"HSE06": 0.37, "HISS": 0.74, "r²SCAN": -0.66}, "from NH₃, giving off 3/2 H₂": {"HSE06": 1.48, "HISS": 1.96, "r²SCAN": 0.33}}, "effect on the gap of amorphous HfO₂": {"bare, it has a deep level in the gap; with the passivant, it has a deep level in the gap, though the search didn't reach charge +7, which may be lower": ["HSE06", "HISS", "TASK", "r²SCAN"]}, "lowest_held_charges_as_the_Fermi_level_rises_through_that_gap": {"bare": {"HSE06": ["+2", "+1", "0"], "HISS": ["+2", "+1", "0"], "TASK": ["+2", "+1", "0"], "r²SCAN": ["+2", "+1", "0"]}, "passivated": {"HSE06": ["+5", "+4", "0", "−1"], "HISS": ["+5", "+4", "0", "−1"], "TASK": ["+5", "+4", "−1"], "r²SCAN": ["+5", "+4", "+2", "0", "−1"]}}, "charge_transition_levels_eV": {"bare": {"+2/+1": {"HSE06": 3.8, "HISS": 4.37, "TASK": 3.4, "r²SCAN": 2.92}, "+1/0": {"HSE06": 3.87, "HISS": 4.47, "TASK": 3.52, "r²SCAN": 3.11}}, "passivated": {"+5/+4": {"HSE06": 1.35, "HISS": 1.65, "TASK": 0.87, "r²SCAN": 0.55}, "+4/+3, which are never the lowest together in HSE06": {"HSE06": 2.08, "HISS": 2.68, "TASK": 1.36, "r²SCAN": 1.17}, "+4/+2": {"HSE06": 1.98, "HISS": 2.46, "TASK": 1.41, "r²SCAN": 1.03}, "+4/0": {"HSE06": 1.98, "HISS": 2.44, "TASK": 1.32, "r²SCAN": 1.06}, "+3/+2, which are never the lowest together in HSE06": {"HSE06": 1.88, "HISS": 2.23, "TASK": 1.45, "r²SCAN": 0.9}, "+2/+1, which are never the lowest together in HSE06": {"HSE06": 2.47, "HISS": 3.03, "TASK": 1.89, "r²SCAN": 1.66}, "+2/0": {"HSE06": 1.97, "HISS": 2.43, "TASK": 1.24, "r²SCAN": 1.09}, "+1/0, which are never the lowest together in HSE06": {"HSE06": 1.47, "HISS": 1.83, "TASK": 0.6, "r²SCAN": 0.52}, "0/−1": {"HSE06": 2.01, "HISS": 2.71, "TASK": 1.29, "r²SCAN": 1.25}}}, "agreement_of_the_functionals": {"spread_of_the_binding_energy_at_mid-gap": "1.50 eV, or 33% of HSE06's binding energy", "all_give_the_reaction_with_the_elements_one_sign": false}, "bare_at_mid-gap_in_HSE06": [{"charge": "+2", "net_spin_moment_mu_B": 0, "atoms": [{"atom": "Hf15", "bonds_angstrom": {"O176": 1.947, "O200": 2.041, "O167": 2.048, "O63": 2.063, "O118": 2.073, "O92": 2.66}, "iao_charge": 1.56, "iao_charge_in_the_clean_stack": 1.59}, {"atom": "Hf8", "bonds_angstrom": {"O176": 1.959, "O110": 2.0, "O203": 2.002, "O207": 2.019, "O224": 2.233}, "iao_charge": 1.63, "iao_charge_in_the_clean_stack": 1.64}, {"atom": "Hf7", "bonds_angstrom": {"O168": 1.937, "O200": 1.991, "O104": 2.178, "O107": 2.197, "O211": 2.201, "O52": 2.4}, "iao_charge": 1.68, "iao_charge_in_the_clean_stack": 1.67}, {"atom": "Hf21", "bonds_angstrom": {"O216": 1.962, "O43": 2.008, "O199": 2.012, "O180": 2.065, "O162": 2.09, "O185": 2.699}, "iao_charge": 1.6, "iao_charge_in_the_clean_stack": 1.62}, {"atom": "O176", "bonds_angstrom": {"Hf15": 1.947, "Hf8": 1.959}, "bond_angles_degrees": [151.6], "iao_charge": -0.73, "iao_charge_in_the_clean_stack": -0.81}, {"atom": "Hf24", "bonds_angstrom": {"O85": 1.996, "O207": 2.026, "O218": 2.085, "O162": 2.085, "O53": 2.099, "O158": 2.138}, "iao_charge": 1.53, "iao_charge_in_the_clean_stack": 1.55}], "distances_across_the_defect_angstrom": {"Hf15–Hf7": 3.71, "Hf15–Hf8": 3.79, "Hf8–Hf7": 4.27}, "new_bonds_angstrom": {"Hf15–O92": 2.66}, "broken_bonds_angstrom": {"Hf21–O176": 3.22, "Hf24–O176": 3.49}, "largest_move_of_a_host_atom_angstrom": {"within 5 Å": 1.15, "beyond": 0.26}, "localised_orbitals": [{"eV": 5.08, "spin": "both", "filling": 0.0, "share_on_the_near_atoms": 0.5, "largest_shares": {"Hf7": 0.26, "Hf31": 0.1, "O200": 0.06, "O168": 0.05}}, {"eV": 5.25, "spin": "both", "filling": 0.0, "share_on_the_near_atoms": 0.52, "largest_shares": {"Hf7": 0.3, "Hf31": 0.09, "Hf15": 0.06}}], "included_correction_for_periodic_images_eV": 0.15}], "passivated_in_HSE06": [{"charge": "+5", "net_spin_moment_mu_B": 0, "atoms": [{"atom": "N226", "bonds_angstrom": {"O224": 1.236, "O176": 1.237, "Hf8": 2.363}, "bond_angles_degrees": [115.4, 118.8, 123.8], "iao_charge": 0.35}, {"atom": "Hf3", "bonds_angstrom": {"O50": 1.979, "O75": 2.02, "O177": 2.091, "O101": 2.114, "O201": 2.135, "O98": 2.224}, "iao_charge": 1.53, "iao_charge_in_the_clean_stack": 1.5}, {"atom": "O106", "bonds_angstrom": {"Hf33": 2.07, "Hf11": 2.2, "Hf19": 2.497}, "bond_angles_degrees": [95.9, 101.5, 131.2], "iao_charge": -0.86, "iao_charge_in_the_clean_stack": -0.83}, {"atom": "Hf6", "bonds_angstrom": {"O222": 1.987, "O74": 1.995, "O58": 2.087, "O103": 2.146, "O44": 2.202, "O80": 2.544}, "iao_charge": 1.65, "iao_charge_in_the_clean_stack": 1.59}, {"atom": "O100", "bonds_angstrom": {"Hf28": 2.019, "Hf12": 2.054, "Hf36": 2.167}, "bond_angles_degrees": [96.8, 104.1, 109.2], "iao_charge": -0.75, "iao_charge_in_the_clean_stack": -0.81}, {"atom": "Hf8", "bonds_angstrom": {"O110": 1.956, "O203": 1.984, "O42": 2.11, "O207": 2.116, "O213": 2.137, "N226": 2.363}, "iao_charge": 1.61, "iao_charge_in_the_clean_stack": 1.64}, {"atom": "O176", "bonds_angstrom": {"N226": 1.237, "Hf15": 2.223}, "bond_angles_degrees": [133.3], "iao_charge": -0.35, "iao_charge_in_the_clean_stack": -0.81}, {"atom": "O224", "bonds_angstrom": {"N226": 1.236, "Hf14": 2.443, "Hf34": 2.828}, "bond_angles_degrees": [84.6, 121.8, 125.8], "iao_charge": -0.36, "iao_charge_in_the_clean_stack": -0.8}], "new_bonds_angstrom": {"Hf6–O80": 2.54, "Hf8–O42": 2.11, "Hf8–O213": 2.14, "Hf8–N226": 2.36, "Hf9–O220": 2.25, "Hf15–O92": 2.04, "Hf18–O208": 2.29, "Hf19–O63": 2.8, "Hf19–O106": 2.5, "Hf21–O185": 2.37, "Hf22–O201": 2.25, "Hf25–O199": 2.54, "Hf28–O111": 2.83, "O176–N226": 1.24, "O224–N226": 1.24}, "broken_bonds_angstrom": {"Hf3–O106": 3.11, "Hf6–O100": 2.97, "Hf8–O176": 3.22, "Hf8–O224": 3.1, "Hf9–O103": 3.39, "Hf11–O46": 3.08, "Hf13–O59": 3.4, "Hf18–O200": 3.1, "Hf21–O176": 3.71, "Hf22–O117": 3.22, "Hf22–O188": 3.21, "Hf24–O176": 3.37, "Hf25–O42": 3.48, "Hf32–O219": 3.08, "Hf35–O84": 3.0, "Hf39–O208": 3.68}, "largest_move_of_a_host_atom_angstrom": {"within 5 Å": 1.43, "beyond": 0.9}, "localised_orbitals": [{"eV": 2.37, "spin": "both", "filling": 0.0, "share_on_the_near_atoms": 0.95, "largest_shares": {"N226": 0.43, "O224": 0.21, "O176": 0.19}}], "included_correction_for_periodic_images_eV": 0.61}, {"charge": "+4", "net_spin_moment_mu_B": 1, "atoms": [{"atom": "N226", "bonds_angstrom": {"O176": 1.316, "O224": 1.338, "Hf8": 2.335}, "bond_angles_degrees": [110.9, 113.5, 117.8], "iao_charge": 0.11}, {"atom": "Hf3", "bonds_angstrom": {"O50": 1.985, "O75": 2.02, "O177": 2.081, "O101": 2.106, "O201": 2.129, "O98": 2.229}, "iao_charge": 1.53, "iao_charge_in_the_clean_stack": 1.5}, {"atom": "O106", "bonds_angstrom": {"Hf33": 2.067, "Hf11": 2.167, "Hf19": 2.562}, "bond_angles_degrees": [95.2, 102.7, 128.7], "iao_charge": -0.86, "iao_charge_in_the_clean_stack": -0.83}, {"atom": "Hf6", "bonds_angstrom": {"O222": 1.986, "O74": 2.005, "O58": 2.068, "O103": 2.158, "O44": 2.188, "O80": 2.552}, "iao_charge": 1.65, "iao_charge_in_the_clean_stack": 1.59}, {"atom": "O100", "bonds_angstrom": {"Hf28": 2.015, "Hf12": 2.057, "Hf36": 2.172}, "bond_angles_degrees": [96.5, 104.2, 109.4], "iao_charge": -0.75, "iao_charge_in_the_clean_stack": -0.81}, {"atom": "Hf8", "bonds_angstrom": {"O110": 1.965, "O203": 1.998, "O42": 2.106, "O207": 2.109, "O213": 2.171, "N226": 2.335}, "iao_charge": 1.62, "iao_charge_in_the_clean_stack": 1.64}, {"atom": "O176", "bonds_angstrom": {"N226": 1.316, "Hf15": 2.106}, "bond_angles_degrees": [129.4], "iao_charge": -0.47, "iao_charge_in_the_clean_stack": -0.81}, {"atom": "O224", "bonds_angstrom": {"N226": 1.338, "Hf14": 2.204, "Hf34": 2.463}, "bond_angles_degrees": [92.0, 126.6, 129.3], "iao_charge": -0.48, "iao_charge_in_the_clean_stack": -0.8}], "new_bonds_angstrom": {"Hf6–O80": 2.55, "Hf8–O42": 2.11, "Hf8–O213": 2.17, "Hf8–N226": 2.33, "Hf9–O220": 2.27, "Hf15–O92": 2.13, "Hf18–O208": 2.31, "Hf19–O63": 2.77, "Hf19–O106": 2.56, "Hf21–O185": 2.37, "Hf22–O201": 2.27, "Hf25–O199": 2.56, "O176–N226": 1.32, "O224–N226": 1.34}, "broken_bonds_angstrom": {"Hf3–O106": 3.1, "Hf6–O100": 2.96, "Hf8–O176": 3.17, "Hf8–O224": 3.08, "Hf9–O103": 3.37, "Hf11–O46": 3.1, "Hf13–O59": 3.34, "Hf18–O200": 3.07, "Hf21–O176": 3.82, "Hf22–O117": 3.19, "Hf22–O188": 3.09, "Hf24–O176": 3.11, "Hf25–O42": 3.37, "Hf32–O219": 3.07, "Hf39–O208": 3.68}, "largest_move_of_a_host_atom_angstrom": {"within 5 Å": 1.35, "beyond": 0.89}, "hirshfeld_spins": {"N226": 0.51, "O224": 0.18, "O176": 0.16}, "hyperfine_couplings_MHz": [{"atom": "N226", "isotope": "N-14", "isotropic": 41.4, "principal_values": [4.8, 6.2, 113.0]}, {"atom": "O224", "isotope": "O-17", "isotropic": -28.1, "principal_values": [-93.3, 3.4, 5.5]}, {"atom": "O176", "isotope": "O-17", "isotropic": -11.7, "principal_values": [-64.6, 13.6, 15.9]}, {"atom": "Hf15", "isotope": "Hf-177", "isotropic": 23.9, "principal_values": [21.9, 22.2, 27.7]}], "localised_orbitals": [{"eV": 0.28, "spin": "up", "filling": 1.0, "share_on_the_near_atoms": 0.93, "largest_shares": {"N226": 0.41, "O224": 0.22, "O176": 0.2}}, {"eV": 3.35, "spin": "down", "filling": 0.0, "share_on_the_near_atoms": 0.93, "largest_shares": {"N226": 0.44, "O224": 0.15, "O176": 0.13}}], "included_correction_for_periodic_images_eV": 0.34}, {"charge": "+3", "net_spin_moment_mu_B": 0, "atoms": [{"atom": "N226", "bonds_angstrom": {"O176": 1.222, "Hf8": 2.434, "Hf7": 2.525}, "bond_angles_degrees": [114.1, 114.6, 131.0], "iao_charge": -0.11}, {"atom": "Hf5", "bonds_angstrom": {"O215": 2.038, "O221": 2.04, "O104": 2.05, "O188": 2.082, "O117": 2.082, "O86": 2.318}, "iao_charge": 1.54, "iao_charge_in_the_clean_stack": 1.54}, {"atom": "O156", "bonds_angstrom": {"Hf18": 1.998, "Hf20": 2.129, "Hf31": 2.136}, "bond_angles_degrees": [101.7, 107.9, 149.7], "iao_charge": -0.77, "iao_charge_in_the_clean_stack": -0.79}, {"atom": "Hf6", "bonds_angstrom": {"O74": 1.978, "O222": 1.992, "O44": 2.034, "O58": 2.084, "O103": 2.114}, "iao_charge": 1.62, "iao_charge_in_the_clean_stack": 1.59}, {"atom": "O100", "bonds_angstrom": {"Hf28": 2.023, "Hf12": 2.07, "Hf36": 2.206}, "bond_angles_degrees": [94.4, 103.8, 111.5], "iao_charge": -0.76, "iao_charge_in_the_clean_stack": -0.81}, {"atom": "Hf8", "bonds_angstrom": {"O110": 1.98, "O203": 2.033, "O207": 2.059, "O42": 2.109, "O213": 2.304, "N226": 2.434, "O224": 2.676}, "iao_charge": 1.62, "iao_charge_in_the_clean_stack": 1.64}, {"atom": "O176", "bonds_angstrom": {"N226": 1.222, "Hf15": 2.22}, "bond_angles_degrees": [129.5], "iao_charge": -0.25, "iao_charge_in_the_clean_stack": -0.81}, {"atom": "Hf9", "bonds_angstrom": {"O219": 1.949, "O99": 1.951, "O56": 2.029, "O74": 2.057, "O220": 2.326}, "iao_charge": 1.64, "iao_charge_in_the_clean_stack": 1.62}], "new_bonds_angstrom": {"Hf7–N226": 2.53, "Hf8–O42": 2.11, "Hf8–O213": 2.3, "Hf8–N226": 2.43, "Hf9–O220": 2.33, "Hf15–O92": 2.08, "Hf21–O185": 2.51, "Hf22–O201": 2.35, "O176–N226": 1.22}, "broken_bonds_angstrom": {"Hf5–O156": 3.1, "Hf6–O100": 2.86, "Hf8–O176": 3.14, "Hf9–O103": 3.3, "Hf13–O59": 3.13, "Hf21–O176": 3.76, "Hf22–O117": 2.99, "Hf24–O176": 3.71, "Hf25–O42": 3.12}, "largest_move_of_a_host_atom_angstrom": {"within 5 Å": 1.63, "beyond": 0.77}, "localised_orbitals": [{"eV": 0.38, "spin": "both", "filling": 1.0, "share_on_the_near_atoms": 0.93, "largest_shares": {"N226": 0.45, "O176": 0.3}}, {"eV": 3.45, "spin": "both", "filling": 0.0, "share_on_the_near_atoms": 0.94, "largest_shares": {"N226": 0.51, "O176": 0.26}}], "included_correction_for_periodic_images_eV": 0.2}, {"charge": "+2", "net_spin_moment_mu_B": 1, "atoms": [{"atom": "N226", "bonds_angstrom": {"O176": 1.373, "Hf15": 2.162, "Hf8": 2.33}, "bond_angles_degrees": [68.6, 115.3, 159.3], "iao_charge": -0.3}, {"atom": "Hf8", "bonds_angstrom": {"O110": 1.992, "O207": 2.045, "O203": 2.06, "O42": 2.227, "O213": 2.304, "N226": 2.33, "O224": 2.359}, "iao_charge": 1.6, "iao_charge_in_the_clean_stack": 1.64}, {"atom": "O176", "bonds_angstrom": {"N226": 1.373, "Hf15": 2.095, "Hf24": 2.505, "Hf21": 2.555}, "bond_angles_degrees": [73.9, 94.1, 116.7, 120.9, 122.8, 130.6], "iao_charge": -0.42, "iao_charge_in_the_clean_stack": -0.81}], "new_bonds_angstrom": {"Hf8–O42": 2.23, "Hf8–O213": 2.3, "Hf8–N226": 2.33, "Hf15–N226": 2.16, "O176–N226": 1.37}, "broken_bonds_angstrom": {"Hf8–O176": 3.17}, "largest_move_of_a_host_atom_angstrom": {"within 5 Å": 0.9, "beyond": 0.28}, "hirshfeld_spins": {"N226": 0.69, "O176": 0.18}, "hyperfine_couplings_MHz": [{"atom": "N226", "isotope": "N-14", "isotropic": 35.2, "principal_values": [-6.7, -3.6, 115.9]}, {"atom": "O176", "isotope": "O-17", "isotropic": -17.0, "principal_values": [-78.8, 11.7, 16.0]}, {"atom": "O224", "isotope": "O-17", "isotropic": -18.0, "principal_values": [-25.7, -14.2, -14.2]}, {"atom": "Hf15", "isotope": "Hf-177", "isotropic": -18.0, "principal_values": [-19.3, -18.4, -16.3]}], "localised_orbitals": [{"eV": -0.32, "spin": "up", "filling": 1.0, "share_on_the_near_atoms": 0.75, "largest_shares": {"N226": 0.36, "O176": 0.18, "O203": 0.06, "Hf15": 0.06}}, {"eV": -0.02, "spin": "down", "filling": 1.0, "share_on_the_near_atoms": 0.86, "largest_shares": {"N226": 0.45, "O176": 0.2, "Hf15": 0.08}}, {"eV": 0.05, "spin": "up", "filling": 1.0, "share_on_the_near_atoms": 0.93, "largest_shares": {"N226": 0.54, "O176": 0.26}}, {"eV": 3.87, "spin": "down", "filling": 0.0, "share_on_the_near_atoms": 0.94, "largest_shares": {"N226": 0.56, "O176": 0.15}}], "included_correction_for_periodic_images_eV": 0.15}, {"charge": "+1", "net_spin_moment_mu_B": 0, "atoms": [{"atom": "N226", "bonds_angstrom": {"O224": 1.496, "Hf8": 2.127, "Hf7": 2.172, "Hf15": 2.265}, "bond_angles_degrees": [74.1, 102.0, 102.6, 114.7, 117.6, 144.2], "iao_charge": -0.58}], "new_bonds_angstrom": {"Hf7–N226": 2.17, "Hf8–N226": 2.13, "Hf15–N226": 2.27, "O224–N226": 1.5}, "largest_move_of_a_host_atom_angstrom": {"within 5 Å": 0.62, "beyond": 0.24}, "localised_orbitals": [{"eV": 0.17, "spin": "both", "filling": 1.0, "share_on_the_near_atoms": 0.83, "largest_shares": {"N226": 0.39, "O224": 0.17}}, {"eV": 0.63, "spin": "both", "filling": 1.0, "share_on_the_near_atoms": 0.91, "largest_shares": {"N226": 0.53, "O224": 0.16}}], "included_correction_for_periodic_images_eV": 0.04}, {"charge": "0", "net_spin_moment_mu_B": 1, "atoms": [{"atom": "N226", "bonds_angstrom": {"Hf7": 2.13, "Hf8": 2.137, "Hf15": 2.141}, "bond_angles_degrees": [104.5, 107.4, 137.0], "iao_charge": -0.66}], "new_bonds_angstrom": {"Hf7–N226": 2.13, "Hf8–N226": 2.14, "Hf15–N226": 2.14}, "largest_move_of_a_host_atom_angstrom": {"within 5 Å": 0.08, "beyond": 0.03}, "hirshfeld_spins": {"N226": 0.73}, "hyperfine_couplings_MHz": [{"atom": "N226", "isotope": "N-14", "isotropic": 22.9, "principal_values": [-14.0, -13.7, 96.3]}, {"atom": "Hf7", "isotope": "Hf-177", "isotropic": -21.7, "principal_values": [-23.2, -22.1, -19.6]}, {"atom": "Hf8", "isotope": "Hf-177", "isotropic": -19.1, "principal_values": [-21.6, -20.3, -15.5]}, {"atom": "O224", "isotope": "O-17", "isotropic": -10.4, "principal_values": [-19.3, -6.0, -5.7]}], "localised_orbitals": [{"eV": -0.03, "spin": "up", "filling": 1.0, "share_on_the_near_atoms": 0.56, "largest_shares": {"N226": 0.33, "O110": 0.07}}, {"eV": 0.01, "spin": "down", "filling": 1.0, "share_on_the_near_atoms": 0.49, "largest_shares": {"N226": 0.26, "O213": 0.11, "O203": 0.07, "O176": 0.07}}, {"eV": 0.27, "spin": "down", "filling": 1.0, "share_on_the_near_atoms": 0.81, "largest_shares": {"N226": 0.52}}, {"eV": 3.02, "spin": "down", "filling": 0.0, "share_on_the_near_atoms": 0.94, "largest_shares": {"N226": 0.63}}], "included_correction_for_periodic_images_eV": 0.0}, {"charge": "−1", "net_spin_moment_mu_B": 0, "atoms": [{"atom": "N226", "bonds_angstrom": {"Hf15": 2.008, "Hf7": 2.016, "Hf8": 2.043}, "bond_angles_degrees": [106.3, 107.3, 135.7], "iao_charge": -0.86}], "new_bonds_angstrom": {"Hf7–N226": 2.02, "Hf8–N226": 2.04, "Hf15–N226": 2.01}, "largest_move_of_a_host_atom_angstrom": {"within 5 Å": 0.09, "beyond": 0.12}, "localised_orbitals": [{"eV": 0.38, "spin": "both", "filling": 1.0, "share_on_the_near_atoms": 0.52, "largest_shares": {"N226": 0.28, "O176": 0.06, "O161": 0.05, "O203": 0.05}}, {"eV": 0.7, "spin": "both", "filling": 1.0, "share_on_the_near_atoms": 0.81, "largest_shares": {"N226": 0.52}}, {"eV": 1.1, "spin": "both", "filling": 1.0, "share_on_the_near_atoms": 0.91, "largest_shares": {"N226": 0.62}}], "included_correction_for_periodic_images_eV": 0.04, "near_atoms_angstrom": {"N226": [0.03, 0.0, -0.02], "Hf7": [-1.77, 0.89, 0.1], "Hf15": [0.06, -1.07, -1.73], "Hf8": [1.97, 0.56, 0.34], "O200": [-1.76, 0.09, -1.86], "O176": [2.11, -1.09, -1.36], "O52": [-1.14, 0.42, 2.5], "O211": [-2.51, -1.14, 0.65], "O110": [1.32, 1.53, 2.01], "O224": [1.49, 2.3, -0.91], "Si150": [-0.16, 1.75, 2.54], "O63": [0.39, 0.54, -3.04], "O107": [-1.11, 2.54, 1.45], "O216": [1.25, -2.89, 0.5], "O87": [-0.3, -2.08, 2.55], "O118": [-0.9, -2.98, -1.51], "O104": [-1.71, 2.93, -0.89]}}], "higher_forms_with_the_passivant": {"charge +4": {"r²SCAN": [{"eV_higher": 0.35, "net_spin_moment_mu_B": 1, "new_bonds_angstrom": {"Hf7–N226": 2.36, "Hf8–O42": 2.11, "Hf8–O213": 2.13, "Hf9–O220": 2.3, "Hf15–O92": 2.16, "Hf21–O185": 2.44, "Hf22–O201": 2.32, "Hf25–O199": 2.61, "O176–N226": 1.33, "O224–N226": 1.37}, "broken_bonds_angstrom": {"Hf5–O156": 3.08, "Hf6–O100": 2.85, "Hf8–O176": 3.12, "Hf8–O224": 2.98, "Hf9–O103": 3.31, "Hf13–O59": 3.22, "Hf21–O176": 4.04, "Hf22–O117": 3.06, "Hf22–O188": 2.84, "Hf24–O176": 3.66, "Hf25–O42": 3.32}}, {"eV_higher": 0.59, "net_spin_moment_mu_B": 1, "new_bonds_angstrom": {"Hf8–O42": 2.09, "Hf8–O213": 2.18, "Hf8–N226": 2.49, "Hf9–O220": 2.31, "Hf15–O92": 2.03, "Hf21–O185": 2.45, "Hf22–O201": 2.34, "Hf25–O199": 2.65, "O176–N226": 1.17}, "broken_bonds_angstrom": {"Hf5–O156": 3.08, "Hf8–O176": 3.27, "Hf8–O224": 2.87, "Hf9–O103": 3.33, "Hf13–O59": 3.17, "Hf21–O176": 3.69, "Hf22–O117": 3.06, "Hf24–O176": 3.51, "Hf25–O42": 3.16}}]}, "charge +3": {"HSE06": [{"eV_higher": 0.05, "net_spin_moment_mu_B": 0, "new_bonds_angstrom": {"Hf6–O80": 2.62, "Hf7–N226": 2.53, "Hf8–O42": 2.09, "Hf8–O213": 2.27, "Hf8–N226": 2.36, "Hf9–O220": 2.29, "Hf15–O92": 2.19, "Hf18–O208": 2.38, "Hf19–O63": 2.79, "Hf19–O106": 2.71, "Hf21–O185": 2.39, "Hf22–O201": 2.3, "Hf25–O199": 2.6, "O176–N226": 1.4, "O224–N226": 1.48}, "broken_bonds_angstrom": {"Hf3–O106": 3.01, "Hf6–O100": 2.93, "Hf8–O176": 3.03, "Hf8–O224": 2.95, "Hf9–O103": 3.31, "Hf11–O46": 3.07, "Hf13–O59": 3.27, "Hf18–O200": 2.87, "Hf21–O176": 3.96, "Hf22–O117": 3.12, "Hf22–O188": 2.97, "Hf24–O176": 3.43, "Hf25–O42": 3.3, "Hf32–O219": 3.03, "Hf39–O208": 3.64}}], "r²SCAN": [{"eV_higher": 0.11, "net_spin_moment_mu_B": 0, "new_bonds_angstrom": {"Hf6–O80": 2.63, "Hf7–N226": 2.53, "Hf8–O42": 2.09, "Hf8–O213": 2.28, "Hf8–N226": 2.35, "Hf9–O220": 2.3, "Hf15–O92": 2.18, "Hf18–O208": 2.38, "Hf19–O63": 2.8, "Hf19–O106": 2.72, "Hf21–O185": 2.4, "Hf22–O201": 2.31, "Hf25–O199": 2.65, "O176–N226": 1.4, "O224–N226": 1.54}, "broken_bonds_angstrom": {"Hf3–O106": 2.95, "Hf6–O100": 2.9, "Hf8–O176": 3.03, "Hf8–O224": 2.94, "Hf9–O103": 3.27, "Hf11–O46": 3.06, "Hf13–O59": 3.26, "Hf18–O200": 2.85, "Hf21–O176": 3.92, "Hf22–O117": 3.1, "Hf22–O188": 2.93, "Hf24–O176": 3.46, "Hf25–O42": 3.27, "Hf32–O219": 3.01, "Hf39–O208": 3.64}}, {"eV_higher": 0.35, "net_spin_moment_mu_B": 0, "new_bonds_angstrom": {"Hf7–N226": 2.4, "Hf8–O42": 2.12, "Hf8–O213": 2.25, "Hf9–O220": 2.36, "Hf15–O92": 2.1, "Hf15–N226": 2.34, "Hf21–O185": 2.59, "Hf22–O201": 2.43, "O176–N226": 1.21}, "broken_bonds_angstrom": {"Hf5–O156": 3.18, "Hf9–O103": 3.2, "Hf15–O176": 3.12, "Hf21–O176": 3.69, "Hf22–O117": 2.85, "Hf24–O176": 3.69, "Hf25–O42": 3.02}}, {"eV_higher": 0.44, "net_spin_moment_mu_B": 0, "new_bonds_angstrom": {"Hf8–O42": 2.14, "Hf8–O213": 2.28, "Hf8–N226": 2.47, "Hf15–O92": 2.28, "Hf21–O185": 2.51, "Hf22–O201": 2.42, "O176–N226": 1.25}, "broken_bonds_angstrom": {"Hf8–O176": 3.21, "Hf21–O176": 3.08, "Hf22–O117": 2.94, "Hf25–O42": 2.96, "Hf39–O208": 3.06}}, {"eV_higher": 0.63, "net_spin_moment_mu_B": 0, "new_bonds_angstrom": {"Hf7–O195": 2.17, "Hf7–N226": 2.33, "Hf8–N226": 2.42, "Hf9–O220": 2.34, "Hf15–O85": 2.27, "Hf15–O180": 2.27, "Hf18–O177": 2.24, "Hf21–O185": 2.6, "Hf25–O199": 2.31, "Hf26–O215": 2.47, "O200–N226": 1.23}, "broken_bonds_angstrom": {"Hf9–O103": 3.34, "Hf13–O59": 3.22, "Hf18–O200": 3.6, "Hf23–O177": 3.04, "Hf25–O195": 3.56, "Hf30–O211": 3.26, "Hf31–O200": 3.53, "Hf35–O180": 3.03, "Hf39–O85": 3.02}}]}, "charge +2": {"r²SCAN": [{"eV_higher": 0.41, "net_spin_moment_mu_B": 1, "new_bonds_angstrom": {"Hf7–N226": 2.49, "Hf8–O42": 2.09, "Hf8–O213": 2.3, "Hf8–N226": 2.28, "O224–N226": 1.39}, "broken_bonds_angstrom": {"Hf8–O176": 3.52, "Hf25–O42": 2.98}}, {"eV_higher": 0.47, "net_spin_moment_mu_B": 1, "new_bonds_angstrom": {"Hf7–N226": 2.26, "Hf8–O42": 2.12, "Hf8–N226": 2.22, "Hf9–O220": 2.37, "Hf15–O92": 2.19, "Hf21–O185": 2.53, "Hf22–O201": 2.54, "O176–N226": 1.34}, "broken_bonds_angstrom": {"Hf5–O156": 3.0, "Hf9–O103": 3.16, "Hf21–O176": 3.77, "Hf24–O176": 3.82, "Hf25–O42": 3.24}}, {"eV_higher": 0.72, "net_spin_moment_mu_B": 1, "new_bonds_angstrom": {"Hf7–N226": 2.11, "Hf8–N226": 2.49, "O200–N226": 1.39}, "broken_bonds_angstrom": {"Hf18–O200": 2.97, "Hf30–O211": 2.94}}]}, "charge +1": {"HSE06": [{"eV_higher": 0.04, "net_spin_moment_mu_B": 0, "new_bonds_angstrom": {"Hf8–N226": 2.02, "Hf15–N226": 2.03, "O176–N226": 1.55}, "broken_bonds_angstrom": {"Hf5–O156": 2.84}}], "r²SCAN": [{"eV_higher": 0.08, "net_spin_moment_mu_B": 2, "new_bonds_angstrom": {"Hf7–N226": 2.17, "Hf8–N226": 2.2, "Hf15–N226": 2.4}}, {"eV_higher": 0.12, "net_spin_moment_mu_B": 0, "new_bonds_angstrom": {"Hf7–N226": 2.05, "Hf8–N226": 2.38, "Hf15–N226": 2.15, "O200–N226": 1.58}}, {"eV_higher": 0.37, "net_spin_moment_mu_B": 0, "new_bonds_angstrom": {"Hf7–N226": 2.12, "Hf8–N226": 2.14, "Hf15–N226": 2.57, "O110–N226": 1.6}}]}}, "charges_tried_and_not_held_with_the_passivant": {"r²SCAN": {"−2": "an electron lay in the stack's own empty states, wholly or in part", "−3": "an electron lay in the stack's own empty states, wholly or in part"}}, "run_times": ["r²SCAN relaxation in our DFT code (225 atoms): 92 s on 16 vCPUs (AMD EPYC).", "search of the defect's forms with the learned potential PET-MAD, 4 runs (224 to 225 atoms): 159 to 389 s each on 16 vCPUs (AMD EPYC, Intel Xeon).", "r²SCAN single point with a search for lower states in our DFT code (225 atoms): 206 s on 16 vCPUs (AMD EPYC).", "r²SCAN rough single points on the proposed forms in our DFT code, 5 runs (224 to 225 atoms): 55 to 239 s each on 16 vCPUs (AMD EPYC 9755, Intel Xeon 6975P-C).", "r²SCAN relaxation in our DFT code, 47 runs (224 to 225 atoms): 12 to 33 s each on one H100.", "relaxations with a learned potential, and not DFT, 18 runs (224 to 225 atoms): 6 to 18 s each on one shared H100.", "r²SCAN single point with a search for lower states in our DFT code, 11 runs (224 to 225 atoms): 15 to 41 s each on one H100.", "HSE06 relaxation in our DFT code (225 atoms): 489 s on 16 vCPUs (AMD EPYC).", "HSE06 single point with a search for lower states in our DFT code (225 atoms): 54 s on one H200.", "HSE06 relaxation in our DFT code, 14 runs (224 to 225 atoms): 18 to 60 s each on one H100.", "HSE06 single point with a search for lower states in our DFT code, 10 runs (224 to 225 atoms): 45 to 175 s each on one H100.", "HISS single point with a search for lower states in our DFT code, 10 runs (224 to 225 atoms): 57 to 147 s each on one H100.", "HISS single point with a search for lower states in our DFT code (225 atoms): 68 s on one H200.", "TASK single point with a search for lower states in our DFT code, 10 runs (224 to 225 atoms): 15 to 26 s each on one H100.", "TASK single point with a search for lower states in our DFT code (225 atoms): 221 s on 16 vCPUs (AMD EPYC)."]}